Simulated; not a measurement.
{"formula": "Ag2InSbS4", "space_group": "Pmn2_1", "property": "orbital make-up of the electronic states", "method": {"name": "r²SCAN+rVV10, with Löwdin's projections of the states", "program": "our DFT code", "known_error": "In our tests on 61 crystals, our DFT code and VASP agreed within 0.05 eV on a centre and 1 point on a share nine times in ten, but another choice of orbitals often changes a share by 10 to 60% of itself, and typically moves a centre by 0.1 eV, or by 0.3 for an early metal's d and 0.7 for a metal's p."}, "notes": ["Our DFT code projects the states on free atoms' orbitals, made orthogonal by Löwdin's method, and our own script averages over energy, so counts and shares are approximate.", "A shell's centre is the mean energy of the middle 80% of its filled states, over all its element's atoms, and its marks are the means around their 10% and 90% points. Its count includes its share of the bonds, so a formally empty shell has one too.", "Energies are from the valence-band top, and states are counted down to −12 eV, or −17 for In 5s, In 5p, Sb 5s, Sb 5p and S 3p. A shell may have gaps between its marks, so its centre is a mean and needn't be a level. Weight in a distant band can pull a mark far out, and the centre too.", "The shares of the highest filled and the lowest empty state are means over any states that are degenerate with them. Those within 0.3 eV can differ, since a flatter band nearby can outweigh that state.", "The rest of the states lies in shells that aren't named, such as most elements' outer s, or in no orbital, as between the atoms. Most metals' empty p shells aren't projected on, so their neighbours' counts and shares take in part of that weight.", "These states are calculated without spin–orbit coupling, which would split In 5p and Sb 5p.", "The remaining notes are on the crystal's structure and ground state.", "r²SCAN+rVV10 puts Cu's and Ag's filled d levels too high, so such a compound's gap is typically 0.6 to 1.1 eV too narrow, and can close."], "values": {"filled_shells": {"Ag 4d": {"electrons_per_atom": 9.8, "centre_eV": -2.95, "lower_mark_eV": -4.2, "upper_mark_eV": -1.2}, "In 5s": {"electrons_per_atom": 1.0, "centre_eV": -6.71, "lower_mark_eV": -13.4, "upper_mark_eV": -2.4}, "In 5p": {"electrons_per_atom": 1.6, "centre_eV": null, "lower_mark_eV": null, "upper_mark_eV": -1.1}, "Sb 5s": {"electrons_per_atom": 1.8, "centre_eV": -8.48, "lower_mark_eV": -13.8, "upper_mark_eV": -1.3}, "Sb 5p": {"electrons_per_atom": 2.4, "centre_eV": null, "lower_mark_eV": null, "upper_mark_eV": -1.0}, "S 3p": {"electrons_per_atom": 4.7, "centre_eV": -2.89, "lower_mark_eV": -5.5, "upper_mark_eV": -0.5}}, "shares_within_0.3_eV_of_the_valence_band_top_percent": {"S 3p": 65, "Ag 4d": 24, "Sb 5p": 4, "Sb 5s": 2, "In 5p": 1, "the rest": 3}, "shares_within_0.3_eV_of_the_conduction_band_bottom_percent": {"Sb 5p": 42, "S 3p": 22, "In 5p": 8, "In 5s": 6, "Sb 5s": 3, "Ag 4d": 3, "the rest": 17}, "shares_of_the_highest_filled_state_percent": {"S 3p": 70, "Ag 4d": 28, "the rest": 2}, "shares_of_the_lowest_empty_state_percent": {"Sb 5p": 43, "S 3p": 19, "In 5p": 9, "In 5s": 6, "Ag 4d": 3, "Sb 5s": 2, "the rest": 18}}, "structure": {"cell": {"a": 9.41, "b": 6.481, "c": 6.256}, "sites": [["Ag", "4b", 0.2433, 0.1893, 0], ["In", "2a", 0, 0.3536, 0.4957], ["Sb", "2a", 0, 0.7341, 0.0232], ["S", "2a", 0, 0.3559, 0.0919], ["S", "2a", 0, 0.7183, 0.625], ["S", "4b", 0.2269, 0.1987, 0.5927]], "relaxed_in": "r²SCAN+rVV10", "starting_structure": "a calculated one from the Alexandria database"}, "ground_state": {"method": "r²SCAN+rVV10", "program": "our DFT code", "energy_above_hull_meV_per_atom": 71, "magnetic_order": "none"}, "notes_on_the_results": {"notes": ["Part of In 5p lies far down, among the s bands, which pull its lower mark down to −13.3 eV, and can pull its centre too, which comes out at −6.12 eV, so neither is given as a value.", "Part of Sb 5p lies far down, among the s bands, which pull its lower mark down to −11.9 eV, and can pull its centre too, which comes out at −4.56 eV, so neither is given as a value."]}, "run_times": {"this_property": ["Our DFT code, r²SCAN+rVV10 single point with density of states (16 atoms, 48 k-points, 486-point k-mesh for the density of states): 69 s on 16 vCPUs (AMD EPYC)."]}}